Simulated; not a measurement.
{"formula": "BaGeOF4", "space_group": "Pbcm", "property": "refractive index and optical absorption", "method": {"name": "r²SCAN by independent particles, moved to HSE06's gap, without excitons, local fields, phonons or spin–orbit coupling", "program": "dft", "known_error": "In our tests on 54 crystals with direct gaps over 1.2 eV, it missed the refractive index measured below the gap by 3% on average, while Abbe numbers were about a quarter too high, and absorption near the edge was often only half the measured."}, "notes": ["The onsets share the error of HSE06's gap. In our tests on 19 crystals other than halides to which it gave over 6 eV, HSE06 missed the measured gap, mostly an edge of absorption, by 0.65 eV on average, and was usually too narrow.", "The remaining notes are on the crystal's structure and ground state.", "The gap of a halide in r²SCAN is typically 25 to 35% too narrow, by our tests."], "values": {"refractive_index_at_long_wavelengths": 1.58, "electronic_permittivity": 2.5, "refractive_index_at_589_nm": 1.59, "refractive_index_at_589_nm_by_polarisation": {"along a": 1.58, "along b": 1.59, "along c": 1.6}, "birefringence_at_long_wavelengths": 0.011, "birefringence_at_589_nm": 0.012, "abbe_number": 84, "onset_of_direct_absorption_at_1_per_μm_eV": 6.51, "onset_above_band_gap_eV": 0.23, "onset_of_direct_absorption_at_10_per_μm_eV": 8.14, "direct_absorption_at_589_nm_per_μm": 0, "efficiency_of_an_ideal_solar_cell_0.5_μm_thick_by_direct_absorption_percent": 0.0}, "structure": {"cell": {"a": 5.304, "b": 13.34, "c": 5.34}, "sites": [["Ba", "4d", 0.2362, 0.1008, 0.25], ["Ge", "4d", 0.1994, 0.8234, 0.25], ["O", "4c", 0.941, 0.25, 0], ["F", "4d", 0.0809, 0.4093, 0.25], ["F", "4d", 0.4902, 0.2689, 0.25], ["F", "8e", 0.321, 0.5837, 0.517]], "relaxed_in": "r²SCAN", "starting_structure": "a guess, made by putting other elements into another crystal's structure, and relaxing or resizing it with learned potentials"}, "ground_state": {"method": "r²SCAN", "program": "dft", "energy_above_hull_meV_per_atom": 0, "magnetic_order": "none"}, "notes_on_the_results": {"notes": ["Every transition is moved up by 1.23 eV, which makes the least direct gap 6.28 eV, as in HSE06. That is also its band gap.", "The transition across r²SCAN's least direct gap, at Γ, is weak: its Kane energy 2|p|²/m is 0.64 eV, as a mean over polarisations (0.00 along a, 0.00 along b and 1.9 along c). That is summed over the 2 transitions within about 0.03 eV of the lowest. The first transition at that point whose mean Kane energy is 1 eV or more lies 1.11 eV higher.", "Some polarisation reaches 1 per μm at 6.33 eV, and at 7.52 eV all of them do, a spread of 1.19 eV. By axis, it is first reached at 7.52 eV along a, 7.40 eV along b and 6.33 eV along c.", "Up to 13 eV, the mean ε₂, smoothed, has a peak of 1.9 at 10.7 eV."]}, "run_times": {"this_property": ["HSE06 single point with band energies (28 atoms, 18 k-points, bands at 4 k-points): 20 s on 16 vCPUs (AMD EPYC).", "r²SCAN single point with independent-particle optics, 2 runs (28 atoms, 60 k-points): 40 s (1 k-point for the optics, 72 empty bands) and 30 min (102 empty bands) on 4 vCPUs (AMD EPYC).", "Together these used 2.1 vCPU-hours."]}}